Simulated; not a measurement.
{"formula": "LiNd2OsO6", "space_group": "P2_1/c", "property": "band gap", "method": {"name": "HSE06, without phonons or spin–orbit coupling", "program": "our DFT code", "known_error": "In our one test on a magnet of a 4d or 5d metal HSE06's gap was about 2 eV wider than the measured one, and in 44 magnetic insulators of 3d metals it missed by 0.7 eV on average."}, "notes": ["Whether the gap is direct is judged in the zone of the magnetic cell, which is twice as large as the crystal's primitive cell and folds its bands.", "Real 4f levels can lie within the gap, and absorb light below it.", "Spin–orbit coupling, which is left out, may change this gap.", "The remaining notes are on the crystal's structure and ground state.", "Nd is calculated as trivalent, with its 4f electrons held in the core, so their moment and levels are left out. Its PAW file is pslibrary's, regenerated with an added f projector that was set by agreement with VASP.", "The ground state's values with spin–orbit coupling are our DFT code's without it, plus the changes that VASP finds in r²SCAN, since our DFT code can't add it with our PAW files that hold 4f electrons in the core.", "The magnetic orders were compared without spin–orbit coupling, which is strong on Os, and can change which is lowest.", "r²SCAN can choose the wrong magnetic order, or give one to a crystal that really has none."], "caution": "The crystal's structure or ground state is in some doubt; see the notes after the results.", "structure": {"cell": {"a": 5.438, "b": 5.763, "c": 9.421, "beta": 124.72}, "sites": [["Li", "2a", 0, 0, 0], ["Nd", "4e", 0.2328, 0.0677, 0.7489], ["Os", "2d", 0.5, 0, 0.5], ["O", "4e", 0.1597, 0.1878, 0.4535], ["O", "4e", 0.2656, 0.7131, 0.4488], ["O", "4e", 0.3502, 0.0285, 0.2559]], "relaxed_in": "r²SCAN", "starting_structure": "a calculated one from the Materials Project"}, "values": {"band_gap_eV": 2.42, "gap_type": "direct", "least_direct_gap_eV": 2.42, "band_gap_with_spin_orbit_eV": null}, "ground_state": {"method": "r²SCAN", "program": "our DFT code", "energy_above_hull_meV_per_atom": 0, "band_gap_eV": 1.21, "band_gap_with_spin_orbit_eV": 1.08, "magnetic_order_without_4f_moments": "antiferromagnetic"}, "notes_on_the_results": {"notes": ["HSE06 with spin–orbit coupling isn't set up here for magnets. The change that the coupling makes in VASP's r²SCAN would leave a gap of 2.30 eV, but what it does to this partly filled shell there needn't hold in HSE06.", "The remaining notes are on the crystal's structure and ground state.", "The ground state's band edges weren't searched for again with spin–orbit coupling, so its gap with that may be too wide."]}, "run_times": {"this_property": ["Our DFT code, HSE06 single point (40 atoms, 16 k-points, spin-polarised): 8.2 min on 32 vCPUs (Intel Xeon)."]}}